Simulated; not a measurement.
{"formula": "Ba2LaAuO6", "space_group": "Fm-3m", "property": "effective masses", "method": {"name": "r²SCAN without spin–orbit coupling or phonons, as the bare bands' conductivity masses, averaged over each edge's carriers at 300 K", "program": "The DFT code and BoltzTraP2 26.3.1"}, "notes": ["The distance to the next band is the least at one k-point, among the states within 0.1 eV of the edge.", "Spin–orbit coupling on its heavy atoms can change the masses markedly.", "The remaining notes are on the crystal's structure and ground state.", "In our tests on compounds of Rh, Ir, Pd, Pt or Au with oxygen or a halogen, the gap in r²SCAN was typically 30 to 50% narrower than HSE06's, which may itself be too wide."], "caution": "Some of these results are doubtful; see the notes after them.", "values": {"electron_mass_mₑ": 0.46, "electron_density_of_states_mass_mₑ": 3.6, "effective_density_of_conduction_states_at_300_K_per_cm3": 1.7e+20, "conduction_bottom_at": "Γ", "distance_to_the_next_conduction_band_eV": 0.0, "hole_mass_mₑ": 4.5, "hole_density_of_states_mass_mₑ": 13, "effective_density_of_valence_states_at_300_K_per_cm3": 1.2e+21, "valence_top_at": "X", "distance_to_the_next_valence_band_eV": 0.0}, "structure": {"cell": {"a": 8.601}, "sites": [["Ba", "8c", 0.25, 0.25, 0.25], ["La", "4a", 0, 0, 0], ["Au", "4b", 0.5, 0.5, 0.5], ["O", "24e", 0.2683, 0, 0]], "relaxed_in": "r²SCAN", "starting_structure": "a calculated one from the Open Quantum Materials Database"}, "ground_state": {"method": "r²SCAN", "program": "dft", "energy_above_hull_meV_per_atom": 14, "magnetic_order": "none"}, "notes_on_the_results": {"notes": ["The conduction band comes within 0.02 eV of its bottom at X too.", "Two bands meet at the conduction bottom.", "Two bands meet at the valence top."], "on_the_method": {"known_error": "We have no test on bands as narrow as its holes', whose masses depend strongly on the functional, and whose real carriers often hop as small polarons."}}, "run_times": {"this_property": ["r²SCAN single point with band energies, 3 runs (10 atoms, 4×4×4 k-mesh): from 6 s (bands at 1 k-point) to 15 s (bands at 120 k-points) on 4 vCPUs (AMD EPYC), summing to 31 s.", "r²SCAN single point with band energies, 4 runs (10 atoms, 4×4×4 k-mesh): from 12 s (bands at 248 k-points) to 14 s (bands at 320 k-points) on 16 vCPUs (AMD EPYC), summing to 51 s.", "BoltzTraP2, band interpolation and Boltzmann transport (10 atoms, 7 bands, 598 irreducible k-points): 18 s on 4 vCPUs (Intel Xeon).", "Together these used 17 vCPU-minutes."]}}